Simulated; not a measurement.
{"formula": "Ba3Sr2Au4Zn2", "space_group": "P-3m1", "property": "orbital make-up of the electronic states", "method": {"name": "r²SCAN+rVV10, with Löwdin's projections of the states", "program": "our DFT code", "known_error": "In our tests on 61 crystals, our DFT code and VASP agreed within 0.05 eV on a centre and 1 point on a share nine times in ten, but another choice of orbitals often changes a share by 10 to 60% of itself, and typically moves a centre by 0.1 eV, or by 0.3 for an early metal's d and 0.7 for a metal's p."}, "notes": ["Our DFT code projects the states on free atoms' orbitals, made orthogonal by Löwdin's method, and our own script averages over energy, so counts and shares are approximate.", "A shell's centre is the mean energy of the middle 80% of its filled states, over all its element's atoms, and its marks are the means around their 10% and 90% points. Its count includes its share of the bonds, so a formally empty shell has one too.", "In our tests against measurement (in arXiv:1505.05245 and arXiv:2007.11150), r²SCAN put the d states of Zn and Cd 1.6 to 3.2 eV too high.", "Energies are from the Fermi level, and states are counted down to −12 eV, or −17 for Ba 5p and Zn 3d. A shell may have gaps between its marks, so its centre is a mean and needn't be a level. Weight in a distant band can pull a mark far out, and the centre too.", "Densities of states are of both spins, and are converged to about 5%, except beside narrow peaks and in dips. Those at the Fermi level are averaged over about 0.1 eV, so beside a steep edge they take in its tail.", "The empty d shells of Ba and Sr are projected on for the shares, and not for the counts.", "The d shells of Ba and Sr are wide enough to take in part of the neighbours' states, so their weight at the Fermi level can be too high.", "These states are calculated without spin–orbit coupling, which would split Au 5d and Ba 5p."], "caution": "Some of these results are doubtful; see the notes after them.", "values": {"filled_shells": {"Ba 5p": {"electrons_per_atom": 6.0, "centre_eV": -13.98, "lower_mark_eV": -14.1, "upper_mark_eV": -13.8}, "Au 5d": {"electrons_per_atom": 9.8, "centre_eV": -4.78, "lower_mark_eV": -5.2, "upper_mark_eV": -4.5}, "Zn 3d": {"electrons_per_atom": 10.0, "centre_eV": -7.55, "lower_mark_eV": -7.7, "upper_mark_eV": -7.3}}, "states_at_the_fermi_level_per_eV_per_atom": 0.67, "mean_states_per_eV_per_atom_in_ranges_from_the_fermi_level": {"−1.5 to 0 eV": 0.41, "−0.3 to 0 eV": 0.62, "0 to 0.3 eV": 0.59, "0 to 1.5 eV": 0.92}, "shares_at_the_fermi_level_percent": {"Ba 5d": 37, "Sr 4d": 16, "Au 5d": 2, "the rest": 44}, "states_at_the_fermi_level_per_eV_per_atom_of_its_element": {"Ba 5d": 0.91, "Sr 4d": 0.6, "Au 5d": 0.04, "Zn 3d": 0.005}}, "structure": {"cell": {"a": 4.589, "c": 19.632}, "sites": [["Ba", "1a", 0, 0, 0], ["Ba", "2c", 0, 0, 0.2289], ["Sr", "2d", "1/3", "2/3", 0.4125], ["Au", "2d", "1/3", "2/3", 0.1154], ["Au", "2d", "1/3", "2/3", 0.6699], ["Zn", "2d", "1/3", "2/3", 0.8851]], "relaxed_in": "r²SCAN+rVV10", "starting_structure": "a calculated one from the Alexandria database"}, "ground_state": {"method": "r²SCAN+rVV10", "program": "our DFT code", "energy_above_hull_meV_per_atom": 61, "magnetic_order": "none"}, "notes_on_the_results": {"notes": ["Within 1.5 eV of the Fermi level the density of states, per eV and atom and averaged over about 0.1 eV, is highest (1.36) at +1.00 eV. Within 1.5 eV of the Fermi level it is lowest (0.11) at −1.35 eV.", "The rest of the states lies in shells that aren't named, such as most elements' outer s, or in no orbital, as between the atoms. At the Fermi level it is so large that the named shells are a poor description. Most metals' empty p shells aren't projected on, so their neighbours' counts and shares take in part of that weight."]}, "run_times": {"this_property": ["Our DFT code, r²SCAN+rVV10 single point with density of states, 2 runs (11 atoms, 243 k-points, 1,156-point k-mesh for the density of states): 20 to 51 s each on 16 vCPUs.", "Of these, the runs added for the analysis of the shells (methods run: r²SCAN+rVV10) used 14 vCPU-minutes.", "Of these, the runs added for the analysis of the Fermi level (methods run: r²SCAN+rVV10) used 5.3 vCPU-minutes.", "A calculation may also rest on runs that weren't added for it."]}}